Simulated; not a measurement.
{"step": "Rh(CH2CHCH2)(CO)2* → Rh(CH2CHCH2)(CO)* + CO*", "covered_by": "O*, 8 in the cell, or 7.9 a nm²", "face": "Rh(111)", "about": "Part of a network of reactions for the thermal atomic layer deposition of Rh on itself. The slab was cut from the crystal at rev-vdW-DF2's lattice (a = 3.811 Å), and is 6.6 Å thick, with its lowest 50% of atoms held. In rev-vdW-DF2's tests of this slab with Cl, CO and an adatom, a finer k-mesh than the energies' moved an energy of adsorption by up to 0.01 eV (0.6%), a wider cell (where the site was the same) by 0.04 eV (2.1%), and more held layers by 0.06 eV (3.0%), where the percentages are of those energies' mean size. The clean slab has no moment in rev-vdW-DF2, but r²SCAN+rVV10 has a magnetic state that is 3 meV an atom lower, which isn't used.", "method": "Plane-wave PAW DFT in our DFT code. rev-vdW-DF2 made the structures and vibrations, from starts that learned potentials proposed, and r²SCAN+rVV10, optB88-vdW and RPBE are single points on those structures. optB88-vdW is close kin to rev-vdW-DF2, so their agreement shows little. RPBE has no dispersion, so it binds large fragments too weakly, to the slab and to each other. A star marks what is adsorbed. Energies are electronic, with no zero-point energy unless they say so. PET-MAD ran with D3 dispersion. The slab is Rh64, with its lowest 32 atoms held, in a cell of 1.01 nm² by 25 Å, with a dipole correction. Its k-mesh is 2×2 shifted for structures and 3×3 shifted for energies, which are extrapolated from a Gaussian smearing of 0.2 eV. Each energy had a search for lower electronic states. rev-vdW-DF2's also tested for a magnet, and the other methods have spin only where it found one. In a bond or a structure the slab's atoms are marked (s) and the layer's (l), and z is from the slab's highest atom under the layer alone. Atoms count as bonded within 1.22 times the sum of their covalent radii plus 0.1 Å, and hollows of different stacking aren't told apart. Wavenumbers are with the slab held still, so by the reduced mass the stretch of a bond to one of its atoms is too low, by up to about half where that atom is much the lighter. The layer is held still too, so the stretch of a heavy atom's bond to one of its light atoms can be several times too low. The layer's copies are spectators, and whatever the equation names is added to them. Every structure has that same count, which stay whole on the slab but are arranged anew, and its energy is taken against the layer alone, as its own search arranged it, which needn't be the lowest way. What is added can squeeze the spectators into the rest of a small cell, which can cost more than on a wide face at this coverage. Only a metal atom that is added, bare or in a complex, may bond to spectators, and not if one of its ligands is their like. Any other bond to one counts as another species, and so as another step. Whether such a layer would form, or last at a process's temperature, isn't tested here. Each reactant and product is at its lowest found, in a cell of its own with the whole layer. But Rh(CH2CHCH2)(CO)2* was sought by landing the free molecule, so a lower form may lie behind a barrier. A path may pass through such a form, and the values still count from the given one.", "the_layer_alone_in_rev-vdW-DF2": {"copies_by_their_bonds": {"O to 3 Rh": 8}}, "search": "The learned potential PET-MAD began 18 scans and 40 guesses with the bonds half made, tried tops in 96 further arrangements of the spectators, and refined the lowest. A further search put DFT's top on the clean face among the spectators. DFT tried only the lowest few paths, and a lower one may exist. Moves between sites, of the spectators too, are taken to be faster than the step.", "known_errors": ["Against 15 barriers of small molecules on Ru, Rh, Ir and NiAl, derived from measurements (three are those of functionals that match molecular beams, one of them RPBE), the mean absolute error was 0.41 eV (46% of the mean size) in rev-vdW-DF2, 0.50 (55%) in r²SCAN+rVV10, 0.35 (39%) in optB88-vdW and 0.16 (18%) in RPBE. On average rev-vdW-DF2 put the 7 from the gas 0.56 eV (77%) too low, the 5 splittings on the surface 0.29 eV (31%) too low and the 3 recombinations 0.28 eV (22%) too high. In rev-vdW-DF2, 29 differences between them of over 0.2 eV (0.87 on average) were 58% off, and 86% had the right sign. So rev-vdW-DF2 missed our pass mark (0.2 eV and 25%, with differences under 50% off and 85% right in sign). RPBE met it. Trends between faces are barely tested. No measured case had a halogen, a precursor or a large ligand, or was on Mo or a silicide.", "In all 26 whole reactions that were checked against tabulated enthalpies (of metal halides, carbonyls and RuO₄), all four methods put the way from the gaseous precursor to the film too far uphill, by a mean 1.6 to 1.9 eV a molecule (47% to 57% of the mean size). Their spread doesn't show this error, and how it's shared among the steps is unknown.", "That check is of clean faces. Among spectators only two values were checked, water's binding among O on Ru and CO's barrier to burning among O on Rh (with 0.44 of a layer, against the measured 0.5), and the mean absolute error was 0.18 eV (20% of the mean size) in rev-vdW-DF2, 0.33 (37%) in r²SCAN+rVV10, 0.18 (21%) in optB88-vdW and 0.27 (30%) in RPBE. These are too few for a pass.", "A lower arrangement may exist. A fragment that is no step's reactant has seldom had such a start.", "Of 161 random states and tops on covered faces, a search twice as long from another seed found one lower by over 0.1 eV for 29 (18%), by 1.12 eV at most, and only a higher one for 25. It found one for 1 of the 2 that had none.", "In 14 random cases with no spin in the narrower cells, VASP's r²SCAN+rVV10 gave the saddles' heights over their two ends within 0.008 eV of this program's on average (1.0% of their mean size), and 0.04 eV at worst."], "outcome": "The top is a saddle that was converged on DFT's forces, with a negative curvature along its mode. DFT relaxations from its two sides gave the structures before and after it. Those could stop at 0.05 eV/Å, so either may be a shelf and no true minimum.", "top_above_the_reactants_eV": {"covered": {"rev-vdW-DF2": 0.55, "r²SCAN+rVV10": 0.52, "optB88-vdW": 0.52, "RPBE": 0.45, "range": "0.10 eV, 20% of their mean size (0.03 eV without RPBE)"}, "clean": {"rev-vdW-DF2": 0.25, "r²SCAN+rVV10": 0.24, "optB88-vdW": 0.26, "RPBE": 0.22}}, "top_above_the_free_molecule_eV": {"covered": {"rev-vdW-DF2": -1.51, "r²SCAN+rVV10": -2.06, "optB88-vdW": -1.55, "RPBE": 0.39, "range": "2.45 eV, 178% of their mean size (0.55 eV without RPBE)", "signs": "differ, but only by RPBE's"}, "clean": {"rev-vdW-DF2": -3.01, "r²SCAN+rVV10": -3.54, "optB88-vdW": -2.99, "RPBE": -1.41}}, "rise_of_the_top_from_the_clean_face_eV": {"rev-vdW-DF2": 1.51, "r²SCAN+rVV10": 1.48, "optB88-vdW": 1.44, "RPBE": 1.8, "range": "0.36 eV, 23% of their mean size (0.07 eV without RPBE)", "signs": "agree"}, "entrance": "PET-MAD pressed the molecule through the layer onto the slab and lifted it off in several ways, and DFT relaxed only the highest point of the lowest one or two, with the height of its centre held and springs that keep its bonds from stretching far, which can raise it. A point whose layer then moved by over 0.8 Å is passed over, so the easiest way in may be lower. It lay 3.0 Å from the slab, and at -0.47 eV against the free molecule in rev-vdW-DF2. So no clear barrier over the gas was seen, but the potential may hide one further in.", "rates": {"about": "By transition-state theory, at kT/h over the highest in free energy of the top and the two sides, with no tunnelling, diffusion or count of equivalent paths. Where two fragments meet, a constant is per site, and is to be multiplied by both coverages. The adsorbate's atoms vibrate harmonically on a rigid slab, with imaginary modes and those under 50 cm⁻¹ raised to that, which understates the entropy of what is loosely bound. They leave out the layer's own vibrations and the entropy of its arrangements. The products apart have no energy here, so no rise to them is counted.", "°C": [200, 300, 400], "forward": {"rev-vdW-DF2_zero_point_change_to_the_top_eV": -0.01, "rev-vdW-DF2_prefactor_over_the_top_at_300_°C_per_s": "9.9e+12", "log10_rate_constant_per_s": {"rev-vdW-DF2": [7.3, 8.3, 9.0], "r²SCAN+rVV10": [7.6, 8.5, 9.2], "optB88-vdW": [7.5, 8.5, 9.2], "RPBE": [8.3, 9.1, 9.7], "range": [1.0, 0.8, 0.7], "range_without_RPBE": [0.3, 0.2, 0.2]}}, "from_the_gas": {"about": "Of an ideal gas that is trapped at every collision, and then either leaves or takes this step, on 15 sites a nm². It assumes a free way to where the path begins, which may be a ready hole in the layer, so the real chance may be orders of magnitude lower.", "collisions_per_site_and_s_at_10_Pa": [5700.0, 5200.0, 4800.0], "log10_chance_per_collision_if_the_way_in_is_free": {"rev-vdW-DF2": [0.0, 0.0, 0.0], "r²SCAN+rVV10": [0.0, 0.0, 0.0], "optB88-vdW": [0.0, 0.0, 0.0], "RPBE": [-10.8, -9.9, -9.3], "range": [10.8, 9.9, 9.3], "range_without_RPBE": [0.0, 0.0, 0.0]}}}, "in_rev-vdW-DF2": {"apart": {"Rh(CH2CHCH2)(CO)2*": "Rh to 3 Rh; C to 1 Rh (×2)", "CO*": "C to 1 Rh"}, "along_the_path": {"before": {"eV_against_the_top_on_the_structures_mesh": -0.54, "parting_Rh1–C12_Å": 2.04, "bonded": "Rh to 3 Rh; C to 1 Rh (×2)"}, "top": {"eV_against_the_top_on_the_structures_mesh": 0.0, "parting_Rh1–C12_Å": 3.48, "bonded": "Rh to 3 Rh; C to 1 Rh (×2)"}, "after": {"eV_against_the_top_on_the_structures_mesh": -0.05, "parting_Rh1–C12_Å": 3.91, "bonded": "Rh to 3 Rh; C to 1 Rh (×2); Rh to a spectator's O (×2)"}}, "at_the_top": {"bonds_to_the_slab_Å": {"Rh1–Rh(s)": [2.63, 2.68, 2.77], "C10–Rh(s)": [2.04], "C12–Rh(s)": [1.85]}, "own_bonds_Å": {"Rh1–C2": 2.15, "Rh1–C5": 2.15, "C2–C5": 1.42, "Rh1–C7": 2.17, "C5–C7": 1.41, "Rh1–C10": 1.94, "C10–O11": 1.18, "C12–O13": 1.15}, "bader_charge_e": 0.26, "bader_charges_e": {"Rh1": 0.42, "C2": -0.09, "C5": -0.04, "C7": -0.09, "C10": 0.85, "O11": -1.07, "C12": 1.0, "O13": -1.09}, "work_function_eV": {"the_layer_alone": 6.42, "with_it": 5.37}, "wavenumbers_cm-1": "20 49 58 66 77 100 103 121 151 240 341 361 381 386 392 414 427 435 494 527 713 741 895 917 952 974 1003 1188 1213 1375 1452 1476 1809 1990 3006 3027 3081 3126 3132", "to_the_nearest_spectators_Å": ["Rh1–O(l) 2.59", "O11–O(l) 2.79", "C12–O(l) 2.92"], "structure_Å": "Rh1 0.00 0.00 2.14; C2 1.47 0.78 3.50; H3 1.39 1.84 3.26; H4 2.47 0.36 3.49; C5 0.43 0.14 4.23; H6 0.61 -0.82 4.72; C7 -0.88 0.61 4.03; H8 -1.07 1.67 3.82; H9 -1.74 0.03 4.37; C10 -0.11 -1.94 2.12; O11 -0.19 -2.77 2.95; C12 2.86 -1.97 1.85; O13 3.08 -2.07 2.98; Rh(s) -0.09 -1.85 0.09; Rh(s) -1.47 0.43 -0.06; Rh(s) 1.23 0.47 -0.14; Rh(s) 2.56 -1.85 0.03; O(l) -1.42 1.97 1.22; O(l) -0.11 -4.93 1.18; O(l) 5.24 -0.41 1.20"}}, "doubts": ["Some of these results are doubtful; see the notes after them."], "notes_on_the_results": {"doubts": ["On a rigid slab the saddle has no imaginary mode, so its lowest one is left out of the rates."]}, "run_times": ["a search for a fragment's layers with the learned potential PET-MAD (84 atoms): 712 s on 16 vCPUs (AMD EPYC).", "anneals by molecular dynamics, and relaxations with a learned potential, and not DFT (72 atoms): 113 s on one shared H100.", "relaxations with a learned potential, and not DFT (72 atoms): 1 s on one shared H100.", "rev-vdW-DF2 relaxation of a slab in our DFT code, 5 runs (72 atoms): 29 to 49 s each on 16 vCPUs (AMD EPYC).", "rev-vdW-DF2 single point on a slab in our DFT code, with a search for lower electronic states, 4 runs (72 to 85 atoms): 44 to 950 s each on 16 vCPUs (AMD EPYC, Intel Xeon).", "a search for a fragment's poses with the learned potential PET-MAD (77 atoms): 1,433 s on 16 vCPUs (AMD EPYC).", "a search for a step's saddles with the learned potential PET-MAD, 3 runs (77 to 85 atoms): 464 to 2,242 s each on 16 vCPUs (AMD EPYC, Intel Xeon).", "a search for a fragment's poses among spectators with the learned potential PET-MAD (85 atoms): 994 s on 16 vCPUs (AMD EPYC).", "rev-vdW-DF2 search for a saddle and its ends in our DFT code, with the learned potential PET-MAD choosing the steps, 3 runs (85 atoms): 653 to 1,266 s each on 16 vCPUs (AMD EPYC, Intel Xeon).", "r²SCAN+rVV10 single point on a slab in our DFT code, with a search for lower electronic states, 2 runs (72 to 85 atoms): 255 to 417 s each on 16 vCPUs (Intel Xeon).", "optB88-vdW single point on a slab in our DFT code, with a search for lower electronic states, 2 runs (72 to 85 atoms): 57 to 137 s each on 16 vCPUs (Intel Xeon).", "RPBE single point on a slab in our DFT code, with a search for lower electronic states, 2 runs (72 to 85 atoms): 35 to 83 s each on 16 vCPUs (AMD EPYC, Intel Xeon).", "rev-vdW-DF2 force constants of an adsorbate by finite differences in our DFT code, 3 runs (85 atoms): 686 to 2,178 s each on 16 vCPUs (AMD EPYC, Intel Xeon)."]}